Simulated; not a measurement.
{"material": "Im-3m Ta(111) on P6/mmm CoSn(0001)", "family": "joints between two conductors", "design": {"substrate": "CoSn", "film": "Ta", "fit": 1}, "method": "One abrupt interface between two stoichiometric slabs in vacuum, at 0 K, with the film strained to the substrate. Indices are on the axes of each space group's standard setting. Each crystal was relaxed beforehand in r²SCAN+rVV10 in VASP. The learned potential PET-MAD ranked its faces and endings, and with D3 chose the arrangement, and but for magnetic metals and some other magnets set the film's thinning and inner displacements and each slab's far face, which DFT holds as they are. r²SCAN+rVV10 in our DFT code (PAW, 480 eV, dipole correction) relaxed up to 6 Å on each side of the interface, and the same atoms of each slab alone, for up to three pairs of endings. The values are those of the pair with the highest work of separation less the cost of its two cuts, which is the potential's less what the bare slabs gain in DFT.", "check_against_measurements": {"summary": "The works were compared with published values for 30 pairs. The 6 pairs of solid elements, whose values rest on estimated surface energies, were 0.27 J/m² off (root mean square), but the 24 of a metal on a carbide, nitride or boride, mostly measured as liquid drops and then raised by 28% (the median by which the solid metals' calculated surface energies exceed their liquids' measured surface tensions), were 1.3 J/m² too high on average, and their differences hardly beat predicting none (1.15 against 1.26 J/m²). The work functions of 41 faces, nearly all of elements, were 0.31 eV off, and 0.11 eV too low on average. Works between other compounds, and the distance, are unchecked. About a fifth of the library was added after this comparison: most of its magnets, ordered alloys and semimetals, every crystal of over 24 atoms, and those with Pr, Nd or a noble gas.", "properties": {"work of separation": {"bar": "missed, with an error in a change of 1.18 J/m², against a bar of 0.45 and 1.44 for predicting no change", "least_change_taken_as_resolved": "1.45 J/m²"}, "contact potential": {"bar": "missed, with an error in a change of 0.41 eV, against a bar of 0.30 and 0.82 for predicting no change", "least_change_taken_as_resolved": "0.45 eV"}}}, "warnings": ["CoSn is taken to have no magnetic order, and so has no spin here, whether or not r²SCAN would give it a moment.", "Nothing tests how far the two crystals would react in time, or whether this interface could be grown. Other faces, endings or oxygen contents can give very different values."], "caution": "Some of these results are doubtful; see the notes after them.", "substrate": {"formula": "CoSn", "space_group": "P6/mmm", "lattice_lengths_A": [5.231, 5.231, 4.174], "face": "(0001)", "cells_in_the_ending": 1, "outer_planes_before_relaxing": "Co₃Sn, Sn₂ at 2.1 Å", "on_the_relaxed_bare_face": "each element's outermost atom lies at a depth of 0.0 Å for Sn and 0.3 Å for Co", "bare_work_function_eV": 4.74}, "film": {"formula": "Ta", "space_group": "Im-3m", "lattice_lengths_A": [3.294, 3.294, 3.294], "face": "(111)", "cells_in_the_ending": 1, "outer_planes_before_relaxing": "Ta, Ta at 1.0 Å, Ta at 1.9 Å, Ta at 2.9 Å", "note": "The lattice lengths are the unstrained crystal's, and the bare levels the strained film's.", "bare_work_function_eV": 3.81}, "fit": "4 cells of Ta(111) on 3 of CoSn(0001), with [1-10] along [1-100], in 71.1 Å² and 106 atoms; the film is strained by −2.8% and −2.8% in the plane and +2.9% along its normal", "values": {"work_of_separation_J_per_m2": 4.6, "shortest_distance_across_A": 2.27, "contact_potential_eV": -0.93}, "standard_errors": {}, "definitions": {"work_of_separation_J_per_m2": "The energy to part the interface into two relaxed slabs, with the film still strained.", "shortest_distance_across_A": "The shortest distance between an atom of the substrate and one of the film.", "contact_potential_eV": "The film's work function less the substrate's, on the bare faces that join."}, "search": ["the learned potential PET-MAD, with D3's dispersion, relaxed 30 placings of 3 pairs of endings, and has a work of separation of 4.93 J/m² for this one", "CoSn ends, before relaxing and in one cell of its face, in Co₃Sn, Sn₂ at 2.1 Å"], "other_endings": ["in the same DFT with CoSn ending in Sn, Co₃Sn at 2.1 Å (the cut goes through a plane of Sn₂, and leaves it partly filled, with Sn), which ranks 1.03 J/m² behind: contact potential −0.93 eV and work of separation 3.62 J/m², with a bare work function of 4.74 eV for CoSn and Ta–Co nearest across (its joined cell's furthest atom, of Sn, moved 2.35 Å; less sure, for a rearranged joined cell and a rearranged bare slab)"], "bonding": "shortest distance across 2.27 Å (Ta–Co, the film's atom first); contacts within 1.17 times their covalent radii and 0.7 Å of both atoms' shortest: Ta–Co 42.2 per nm² at 2.27–3.10 Å, Ta–Sn 4.2 per nm² at 2.69–3.11 Å", "structure": {"cell_A": [[0.0, 9.06, 0.0], [-7.846, -4.53, 0.0], [0.0, 0.0, 38.4]], "symbols": "Sn Sn Co Co Co Sn Sn Sn Co Co Co Sn Sn Sn Co Co Co Sn Sn Sn Co Co Co Sn Sn Sn Co Co Co Sn Sn Sn Co Co Co Sn Sn Sn Co Co Co Sn Sn Sn Co Co Co Sn Sn Sn Co Co Co Sn Ta Ta Ta Ta Ta Ta Ta Ta Ta Ta Ta Ta Ta Ta Ta Ta Ta Ta Ta Ta Ta Ta Ta Ta Ta Ta Ta Ta Ta Ta Ta Ta Ta Ta Ta Ta Ta Ta Ta Ta Ta Ta Ta Ta Ta Ta Ta Ta Ta Ta Ta Ta", "substrate_atoms": 54, "positions_from_the_learned_potential_A": [[-5.23, 3.02, 7.3], [-2.61, 1.51, 7.3], [-1.31, 2.27, 9.44], [-2.62, 0.0, 9.44], [-3.93, 2.26, 9.44], [-5.23, -0.0, 9.4], [-5.23, 3.02, 11.52], [-2.61, 1.51, 11.52], [-1.32, 2.28, 13.62], [-2.64, 0.0, 13.57], [-3.92, 2.26, 13.59], [-5.23, 0.0, 13.62], [-5.28, 3.04, 15.68], [-2.57, 1.47, 15.68], [-1.3, 2.33, 19.07], [-2.5, 0.01, 18.08], [-3.93, 2.26, 17.52], [-5.22, 0.01, 18.32], [-0.0, 3.02, 7.3], [-5.23, -3.02, 7.3], [-3.92, -2.26, 9.44], [-5.23, 4.53, 9.44], [-6.54, -2.27, 9.44], [-0.0, -0.0, 9.4], [-7.85, -1.51, 11.52], [-5.23, -3.02, 11.52], [-3.93, -2.26, 13.6], [-5.22, 4.53, 13.62], [-6.53, -2.24, 13.57], [-0.0, 0.0, 13.66], [-7.83, -1.57, 15.68], [-5.29, -3.04, 15.68], [-3.94, -2.25, 17.52], [-5.17, 4.57, 19.07], [-6.58, -2.35, 18.07], [-7.85, 4.52, 17.0], [-2.62, -1.51, 7.3], [-7.85, 1.51, 7.3], [-6.54, 2.27, 9.44], [-0.0, 4.53, 9.44], [-1.31, 6.79, 9.44], [-2.62, 4.53, 9.4], [-2.62, -1.51, 11.52], [-7.85, 1.51, 11.52], [-6.53, 2.24, 13.57], [-7.84, 0.0, 13.6], [-1.32, 6.78, 13.62], [-2.61, 4.53, 13.64], [-2.57, -1.47, 15.68], [-7.83, 1.57, 15.68], [-6.57, 2.37, 18.08], [-7.81, -0.0, 17.52], [-1.3, 6.8, 19.07], [-2.6, 4.55, 17.88], [-3.89, -2.23, 31.1], [-1.27, 6.82, 30.3], [-2.58, 0.03, 29.52], [-3.89, 2.3, 28.4], [-1.27, 6.83, 27.48], [-2.58, 0.04, 26.48], [-3.89, -2.23, 25.51], [-1.27, 6.84, 24.55], [-2.58, 0.04, 23.54], [-3.9, -2.21, 22.6], [-1.28, 6.84, 21.58], [-2.58, 0.04, 20.59], [-3.85, 6.76, 19.78], [-3.89, 2.3, 31.1], [-1.27, 2.29, 30.3], [-2.58, 4.56, 29.52], [-3.89, -2.23, 28.4], [-1.27, 2.3, 27.48], [-2.58, 4.57, 26.48], [-3.89, 2.3, 25.51], [-1.27, 2.29, 24.55], [-2.59, 4.57, 23.61], [-3.91, 2.28, 22.6], [-1.28, 2.29, 21.58], [-2.59, 4.56, 20.84], [-3.86, 2.38, 19.77], [-7.81, -4.5, 31.1], [-5.19, 4.56, 30.3], [-6.5, -2.23, 29.52], [-7.81, 0.04, 28.4], [-5.2, 4.57, 27.48], [-6.51, -2.23, 26.48], [-7.82, -4.49, 25.51], [-5.21, 4.56, 24.55], [-6.51, -2.23, 23.53], [-7.82, -4.49, 22.56], [-5.22, 4.57, 21.58], [-6.52, -2.24, 20.59], [-7.82, -4.49, 19.68], [-7.81, 0.03, 31.1], [-5.19, 0.03, 30.3], [-6.5, 2.3, 29.52], [-7.81, -4.49, 28.4], [-5.2, 0.04, 27.48], [-6.51, 2.3, 26.48], [-7.82, 0.04, 25.51], [-5.2, 0.04, 24.52], [-6.51, 2.3, 23.53], [-7.8, 0.04, 22.6], [-5.2, 0.03, 21.52], [-6.52, 2.31, 20.59], [-0.07, 4.57, 19.78]], "relaxed_positions_A": [[-5.23, 3.02, 7.3], [-2.61, 1.51, 7.3], [-1.31, 2.27, 9.44], [-2.62, 0.0, 9.44], [-3.93, 2.26, 9.44], [-5.23, -0.0, 9.4], [-5.23, 3.02, 11.52], [-2.61, 1.51, 11.52], [-1.31, 2.26, 13.61], [-2.66, -0.0, 13.58], [-3.93, 2.26, 13.6], [-5.23, -0.0, 13.64], [-5.28, 3.04, 15.68], [-2.58, 1.48, 15.68], [-1.3, 2.36, 19.17], [-2.53, 0.01, 18.13], [-3.93, 2.25, 17.55], [-5.21, 0.03, 18.47], [-0.0, 3.02, 7.3], [-5.23, -3.02, 7.3], [-3.92, -2.26, 9.44], [-5.23, 4.53, 9.44], [-6.54, -2.27, 9.44], [-0.0, -0.0, 9.4], [-7.85, -1.51, 11.52], [-5.23, -3.02, 11.52], [-3.92, -2.26, 13.59], [-5.23, 4.53, 13.61], [-6.52, -2.24, 13.58], [-0.0, -0.0, 13.64], [-7.84, -1.57, 15.67], [-5.28, -3.04, 15.67], [-3.96, -2.23, 17.55], [-5.15, 4.58, 19.17], [-6.57, -2.33, 18.13], [-7.85, 4.51, 17.06], [-2.62, -1.51, 7.3], [-7.85, 1.51, 7.3], [-6.54, 2.27, 9.44], [-0.0, 4.53, 9.44], [-1.31, 6.79, 9.44], [-2.62, 4.53, 9.4], [-2.62, -1.51, 11.52], [-7.85, 1.51, 11.52], [-6.52, 2.23, 13.58], [-7.85, -0.0, 13.59], [-1.31, 6.79, 13.62], [-2.62, 4.53, 13.64], [-2.59, -1.48, 15.68], [-7.83, 1.55, 15.68], [-6.57, 2.34, 18.13], [-7.79, -0.02, 17.55], [-1.31, 6.79, 19.2], [-2.6, 4.55, 17.9], [-3.88, -2.21, 31.18], [-1.26, 6.85, 30.38], [-2.57, 0.06, 29.6], [-3.88, 2.33, 28.48], [-1.27, 6.86, 27.56], [-2.57, 0.06, 26.56], [-3.88, -2.2, 25.59], [-1.27, 6.85, 24.63], [-2.58, 0.05, 23.6], [-3.91, -2.2, 22.65], [-1.28, 6.84, 21.68], [-2.59, 0.05, 20.65], [-3.84, 6.75, 19.82], [-3.88, 2.32, 31.18], [-1.26, 2.32, 30.38], [-2.57, 4.59, 29.6], [-3.88, -2.2, 28.48], [-1.27, 2.33, 27.56], [-2.57, 4.59, 26.56], [-3.88, 2.33, 25.59], [-1.27, 2.3, 24.61], [-2.58, 4.58, 23.68], [-3.91, 2.29, 22.64], [-1.28, 2.3, 21.68], [-2.59, 4.58, 20.9], [-3.84, 2.4, 19.82], [-7.8, -4.47, 31.18], [-5.19, 4.58, 30.38], [-6.49, -2.21, 29.6], [-7.8, 0.06, 28.48], [-5.19, 4.59, 27.56], [-6.5, -2.2, 26.56], [-7.81, -4.47, 25.59], [-5.22, 4.57, 24.61], [-6.51, -2.22, 23.6], [-7.82, -4.48, 22.62], [-5.21, 4.57, 21.68], [-6.5, -2.21, 20.65], [-7.81, -4.48, 19.75], [-7.8, 0.06, 31.18], [-5.19, 0.05, 30.38], [-6.49, 2.32, 29.6], [-7.8, -4.47, 28.48], [-5.19, 0.06, 27.56], [-6.5, 2.33, 26.56], [-7.81, 0.06, 25.59], [-5.2, 0.04, 24.59], [-6.51, 2.32, 23.6], [-7.79, 0.04, 22.65], [-5.2, 0.04, 21.58], [-6.5, 2.31, 20.65], [-0.07, 4.58, 19.82]], "largest_force_eV_per_A": 0.038}, "notes_on_the_results": {"warnings": ["The joined cell has rearranged, moving an atom of Co in CoSn by 1.4 Å, and another search could end elsewhere."]}, "run_times": ["structure search with the learned potential PET-MAD and D3 (106 atoms): 298 s on 16 vCPUs (AMD EPYC).", "r²SCAN+rVV10 relaxation of a slab in our DFT code, 6 runs (52 to 106 atoms): 45 to 1,302 s each on 16 vCPUs (AMD EPYC, Intel Xeon).", "r²SCAN+rVV10 single point of a slab in our DFT code, 5 runs (52 to 106 atoms): 33 to 432 s each on 16 vCPUs (AMD EPYC, Intel Xeon)."]}